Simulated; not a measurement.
{"subject": "A step of wet etching: the Si–Si bond of SiH₃–SiH₃, attacked in water by HF₂⁻, with 4 further water molecules", "context": "The cluster is a free molecule that stands for one site of silicon, with no lattice to hold it. The etchant is met in buffered and dilute HF. Clusters and etchants are crossed systematically, so this needn't be a workable etch, and one step's rate isn't a film's etch rate.", "cluster_smiles": "[SiH3:1][SiH3:2]", "etchant_smiles": "[F-:3].F", "numbered_atoms": "1 is the centre, 2 leaves it, and 3 or an atom like it attacks. Protons on N, O, S and halogens are free to move, so the names are of the starting forms.", "total_charge": -1, "method": {"search": "A learned potential (OrbMol-v2), with a correction for the solvent that we fitted to DFT, searched at random for the complexes, intermediates and saddles, with protons passing directly or by way of the other molecules. It kept only paths on which the named etchant breaks the named bond, though a water may bind the centre too, and which leave the cluster's other bonds whole. So an attack by another of the molecules, on another bond or on a capping group may be faster. Most of that search ran on a quicker network that we taught to copy the potential, which then refined the lowest. All structures are closed shells, so no path by way of radicals, or of the solid's own electrons and holes, was searched.", "structures_and_vibrations": "B3LYP-D4 in PySCF, in a C-PCM continuum of water with SMD's radii (but at least 2 Å for metals), then converged the lowest candidates, followed each saddle downhill to both its ends by relaxations in short steps, and gave the vibrations, by differences of its forces. Its basis is def2-SVP on H to F, and def2-TZVP on heavier atoms without the main groups' f functions, with diffuse functions on N, chalcogens and halogens. Every structure, vibration and energy here is from DFT or beyond. ", "energies": "Final energies are single points by PySCF, in the def2-TZVPD basis with density fitting, in SMD's continuum of water at 25 °C, with SMD18's radii for Br and I and at least 2 Å for each metal. Elements past Kr have def2's scalar-relativistic core potentials, and there is no other relativity, no spin–orbit coupling and no counterpoise correction. The second continuum is C-PCM, with 1.2 times the van der Waals radii (1.32 Å for H, and at least 2.4 Å for metals) and no surface tensions. The values in a vacuum are on the same structures. There most ions with two or more negative charges don't bind their last electrons, which only the basis holds in. CCSD(T) is a composite estimate of its basis limit in a vacuum, with ωB97M-V's solvation energy added: Hartree–Fock in quadruple zeta, MP2's correlation extrapolated from triple and quadruple zeta (both by PySCF), and Psi4's DLPNO-CCSD(T) less its local MP2 in triple zeta, with its normal cut-offs, but for a tight one on pairs and looser ones on triples. The bases are jun-cc-pV(n+d)Z for H, B to F and Al to Cl, cc-pwCVnZ for the d block, and aug-cc-pwCVnZ less its highest diffuse shell for the heavier p block, with core potentials from Cu on. The d block's outer cores and the heavier p block's d shells are correlated, and other cores are frozen. On 14 small reactions of ours, the local approximation was 0.014 eV (0.6% of their mean size) from canonical CCSD(T) on average, and at most 0.04 eV (3%), and bound every complex a little too weakly.", "charges_and_bond_orders": "Charges, Wiberg's bond orders (both in intrinsic atomic orbitals) and frontier levels are ωB97M-V's in SMD. Atoms are numbered by their lines in that point's own structure, and angles are in degrees.", "free_energies": "A free energy adds to each method's energy the zero-point and thermal terms of a rigid rotor and harmonic oscillator, with Grimme's free-rotor entropy for soft modes, at 1 mol/L. Each state is the lowest arrangement that was found for it, with no symmetry number or entropy of conformers, so values are for one bond. Changes of conformer and of hydrogen bonds, the moves of protons away from an intermediate's centre or within the reactants' and products' complexes, and a metal's uptake of water are all taken to be fast.", "barriers_and_rates": "The barrier is the largest rise in free energy along the path, from the separate reactants, their complex, or any intermediate that is reached before that rise's top. B3LYP-D4, with estimated thermal terms, judges which minima off the path are so reached. But where such a minimum seemed deep enough to raise the barrier, and its way in lay within about 30 kJ/mol of that top, ωB97M-V at 25 °C settles it for all methods. Every method's barrier is along the path that is lowest by ωB97M-V, which needn't be its own lowest. Rates are Eyring's, with no tunnelling or recrossing. The continuum is that of pure water at 25 °C at every temperature, which is a rough stand-in for a hot or concentrated bath, and its own entropy is counted in the energy. Bringing molecules together costs a gas's entropy here, so a barrier from the separate reactants probably grows too fast with temperature, by roughly 15 kJ/mol in 100 K, and these rates give no reliable activation energy."}, "known_errors": "These calculations missed their check against measurements, in every method. On 31 measured rates of molecules in water, ωB97M-V's barriers are 13 kJ/mol (17%) off on average, which is over a hundredfold in rate. It orders 49 of 53 clearly different pairs of molecules' rates rightly, but its differences are about as far off as the measured ones are large. Against 19 etch rates of Si, Ge and their compounds, each taken as one site's barrier, it's 27 kJ/mol (30%) off, and orders only 16 of 21 clear pairs rightly, so it doesn't predict selectivities. Its 22 activation energies are 30 kJ/mol (51%) too low on average. No molecule tested an oxidation, fluoride's attack on Si, or any bond of Si or Ge but Si–O, and nothing tested HfO₂, ZrO₂, a low-k film or any III–V compound but AlN. For Si–Si and Si–H bonds, ωB97M-V's barriers are 4 kJ/mol (5%) off on average against five etch rates of silicon, in baths with no oxidant. In our own tests, three new searches in place of the one, with an earlier and less thorough way of following them up, moved 102 barriers by 4 kJ/mol (6%) on average, 13 of them by over 10, and by at most 26. Converging and vibrating the structures again in a triple-zeta basis on every atom moved 21 smaller cases' barriers by 1.2 kJ/mol (1.4%) on average, and by at most 4. The forces leave out the grid's response. Adding it, on a finer grid, moved 34 structures' free energies by 0.3 kJ/mol on average (0.4% of a typical barrier), and by at most 3.", "separate_reactants": {"about": "The zero of every level is the cluster alone at 1 mol/L, and the etchant together with its waters at 1 mol/L, each in the continuum. The etchant's waters are arranged as in a further search, for forms with fewer hydrogen bonds, whose softer vibrations lower the free energy. ", "cluster": {"centre": "Si1", "centre's_charge": 0.39, "centre's_neighbours": [{"atoms": "Si1–Si2", "group": "SiH₃, which leaves", "length_ang": 2.348, "bond_order": 1.01, "charge": 0.39}, {"atoms": "Si1–H3", "group": "H", "length_ang": 1.487, "bond_order": 0.96, "charge": -0.13, "angle_from_the_leaving_atom": 110}, {"atoms": "Si1–H4", "group": "H", "length_ang": 1.487, "bond_order": 0.96, "charge": -0.13, "angle_from_the_leaving_atom": 110}, {"atoms": "Si1–H5", "group": "H", "length_ang": 1.487, "bond_order": 0.96, "charge": -0.13, "angle_from_the_leaving_atom": 110}], "highest_filled_eV": -10.248, "lowest_empty_eV": 1.155}, "etchant_with_its_waters": {"molecules": "HF₂⁻ + 4 H₂O", "highest_filled_eV": -11.241, "imaginary_modes_counted_as_real_per_cm": ["29i", "7i"]}}, "mechanism": "associative: the centre takes a new group, and the bond breaks afterwards", "lowest_path_found": [{"point": "the reactants' complex", "molecules": "Si₂H₆ + HF₂⁻ + 4 H₂O", "free_energy_at_25_C_kJ_per_mol": {"ωB97M-V": 36.0, "PBE0-D3(BJ)": 33.9, "r²SCAN-D4": 31.4, "LC-ωPBE-D3(BJ)": 37.0, "CCSD(T)": 41.0, "ωB97M-V in C-PCM": 36.0}, "energy_without_thermal_terms_by_ωB97M-V_kJ_per_mol": -22.1, "centre": "Si1", "centre's_charge": 0.38, "centre's_neighbours": [{"atoms": "Si1–Si2", "group": "SiH₃, which leaves", "length_ang": 2.348, "bond_order": 1.01, "charge": 0.39}, {"atoms": "Si1–H9", "group": "H", "length_ang": 1.484, "bond_order": 0.96, "charge": -0.13, "angle_from_the_leaving_atom": 111}, {"atoms": "Si1–H10", "group": "H", "length_ang": 1.487, "bond_order": 0.96, "charge": -0.13, "angle_from_the_leaving_atom": 110}, {"atoms": "Si1–H11", "group": "H", "length_ang": 1.487, "bond_order": 0.96, "charge": -0.13, "angle_from_the_leaving_atom": 110}], "imaginary_modes_counted_as_real_per_cm": ["12i"]}, {"point": "saddle 1", "what": "Between the two ends of its descents, Si1–F3 forms.", "unstable_mode_per_cm": "78i", "that_mode_mostly_changes": ["Si1–F3"], "free_energy_at_25_C_kJ_per_mol": {"ωB97M-V": 78.9, "PBE0-D3(BJ)": 77.8, "r²SCAN-D4": 72.9, "LC-ωPBE-D3(BJ)": 82.0, "CCSD(T)": 93.8, "ωB97M-V in C-PCM": 75.2}, "energy_without_thermal_terms_by_ωB97M-V_kJ_per_mol": 8.4, "centre": "Si1", "centre's_charge": 0.47, "centre's_neighbours": [{"atoms": "Si1–Si2", "group": "SiH₃, which leaves", "length_ang": 2.337, "bond_order": 1.0, "charge": 0.37}, {"atoms": "Si1–F3", "group": "F", "length_ang": 2.246, "bond_order": 0.15, "charge": -0.73, "hydrogen_bonds_accepted": 1, "angle_from_the_leaving_atom": 77}, {"atoms": "Si1–H9", "group": "H", "length_ang": 1.531, "bond_order": 0.84, "charge": -0.24, "angle_from_the_leaving_atom": 103}, {"atoms": "Si1–H10", "group": "H", "length_ang": 1.484, "bond_order": 0.95, "charge": -0.14, "angle_from_the_leaving_atom": 117}, {"atoms": "Si1–H11", "group": "H", "length_ang": 1.481, "bond_order": 0.94, "charge": -0.15, "angle_from_the_leaving_atom": 119}]}, {"point": "intermediate 1", "what": "an adduct", "molecules": "Si₂H₆F⁻ + HF + 4 H₂O", "free_energy_at_25_C_kJ_per_mol": {"ωB97M-V": 68.6, "PBE0-D3(BJ)": 63.6, "r²SCAN-D4": 61.9, "LC-ωPBE-D3(BJ)": 74.0, "CCSD(T)": 82.4, "ωB97M-V in C-PCM": 62.0}, "energy_without_thermal_terms_by_ωB97M-V_kJ_per_mol": 5.9, "centre": "Si1", "centre's_charge": 0.63, "centre's_neighbours": [{"atoms": "Si1–Si2", "group": "SiH₃, which leaves", "length_ang": 2.444, "bond_order": 0.86, "charge": 0.22}, {"atoms": "Si1–F3", "group": "F", "length_ang": 1.919, "bond_order": 0.27, "charge": -0.68, "hydrogen_bonds_accepted": 1, "angle_from_the_leaving_atom": 178}, {"atoms": "Si1–H9", "group": "H", "length_ang": 1.489, "bond_order": 0.91, "charge": -0.18, "angle_from_the_leaving_atom": 95}, {"atoms": "Si1–H10", "group": "H", "length_ang": 1.491, "bond_order": 0.9, "charge": -0.19, "angle_from_the_leaving_atom": 93}, {"atoms": "Si1–H11", "group": "H", "length_ang": 1.49, "bond_order": 0.9, "charge": -0.19, "angle_from_the_leaving_atom": 93}]}, {"point": "held point 1", "what": "No lower saddle was found for this part, in which Si1–Si2 breaks. In its place this is the structure relaxed with Si1–Si2 held apart, from which DFT falls to the bonded side when it's let go.", "force_left_on_that_bond_eV_per_ang": 0.15, "free_energy_at_25_C_kJ_per_mol": {"ωB97M-V": 98.6, "PBE0-D3(BJ)": 102.4, "r²SCAN-D4": 98.2, "LC-ωPBE-D3(BJ)": 118.2, "CCSD(T)": 111.9, "ωB97M-V in C-PCM": 93.1}, "energy_without_thermal_terms_by_ωB97M-V_kJ_per_mol": 43.9, "centre": "Si1", "centre's_charge": 1.06, "centre's_neighbours": [{"atoms": "Si1–Si2", "group": "SiH₃, which leaves", "length_ang": 3.815, "bond_order": 0.08, "charge": -0.28}, {"atoms": "Si1–F3", "group": "F", "length_ang": 1.641, "bond_order": 0.59, "charge": -0.6, "hydrogen_bonds_accepted": 0, "angle_from_the_leaving_atom": 173}, {"atoms": "Si1–H9", "group": "H", "length_ang": 1.471, "bond_order": 0.92, "charge": -0.17, "angle_from_the_leaving_atom": 80}, {"atoms": "Si1–H10", "group": "H", "length_ang": 1.474, "bond_order": 0.92, "charge": -0.17, "angle_from_the_leaving_atom": 75}, {"atoms": "Si1–H11", "group": "H", "length_ang": 1.478, "bond_order": 0.92, "charge": -0.16, "angle_from_the_leaving_atom": 67}]}, {"point": "intermediate 2", "what": "an intermediate with the bond broken and a new group on the centre", "molecules": "SiH₃F + SiH₃⁻ + HF + 4 H₂O", "free_energy_at_25_C_kJ_per_mol": {"ωB97M-V": 94.9, "PBE0-D3(BJ)": 96.9, "r²SCAN-D4": 94.5, "LC-ωPBE-D3(BJ)": 114.9, "CCSD(T)": 110.0, "ωB97M-V in C-PCM": 89.5}, "energy_without_thermal_terms_by_ωB97M-V_kJ_per_mol": 41.1, "centre": "Si1", "centre's_charge": 1.03, "centre's_neighbours": [{"atoms": "Si1–Si2", "group": "SiH₃, which leaves", "length_ang": 3.511, "bond_order": 0.06, "charge": -0.22}, {"atoms": "Si1–F3", "group": "F", "length_ang": 1.66, "bond_order": 0.56, "charge": -0.6, "hydrogen_bonds_accepted": 1, "angle_from_the_leaving_atom": 162}, {"atoms": "Si1–H9", "group": "H", "length_ang": 1.472, "bond_order": 0.92, "charge": -0.17, "angle_from_the_leaving_atom": 72}, {"atoms": "Si1–H10", "group": "H", "length_ang": 1.473, "bond_order": 0.92, "charge": -0.17, "angle_from_the_leaving_atom": 65}, {"atoms": "Si1–H11", "group": "H", "length_ang": 1.476, "bond_order": 0.92, "charge": -0.16, "angle_from_the_leaving_atom": 94}]}, {"point": "saddle 2", "what": "Between the two ends of its descents, H21 moves from F4 to O8 and H22 moves from O8 to Si2.", "unstable_mode_per_cm": "693i", "that_mode_mostly_changes": ["Si2–H22", "O8–H22"], "free_energy_at_25_C_kJ_per_mol": {"ωB97M-V": 105.0, "PBE0-D3(BJ)": 104.1, "r²SCAN-D4": 97.5, "LC-ωPBE-D3(BJ)": 119.8, "CCSD(T)": 122.0, "ωB97M-V in C-PCM": 99.9}, "energy_without_thermal_terms_by_ωB97M-V_kJ_per_mol": 50.9, "centre": "Si1", "centre's_charge": 1.05, "centre's_neighbours": [{"atoms": "Si1–Si2", "group": "SiH₃, which leaves", "length_ang": 3.558, "bond_order": 0.05, "charge": -0.08}, {"atoms": "Si1–F3", "group": "F", "length_ang": 1.652, "bond_order": 0.57, "charge": -0.6, "hydrogen_bonds_accepted": 1, "angle_from_the_leaving_atom": 162}, {"atoms": "Si1–H9", "group": "H", "length_ang": 1.472, "bond_order": 0.92, "charge": -0.17, "angle_from_the_leaving_atom": 70}, {"atoms": "Si1–H10", "group": "H", "length_ang": 1.474, "bond_order": 0.92, "charge": -0.17, "angle_from_the_leaving_atom": 64}, {"atoms": "Si1–H11", "group": "H", "length_ang": 1.476, "bond_order": 0.93, "charge": -0.16, "angle_from_the_leaving_atom": 93}], "other_changing_bonds": [{"atoms": "Si2–H22", "length_ang": 1.964, "bond_order": 0.43}, {"atoms": "F4–H21", "length_ang": 1.331, "bond_order": 0.26}, {"atoms": "O8–H21", "length_ang": 1.074, "bond_order": 0.58}, {"atoms": "O8–H22", "length_ang": 1.142, "bond_order": 0.49}]}, {"point": "the products' complex", "molecules": "SiH₃F₂⁻ + SiH₄ + 4 H₂O", "free_energy_at_25_C_kJ_per_mol": {"ωB97M-V": -70.8, "PBE0-D3(BJ)": -44.1, "r²SCAN-D4": -57.1, "LC-ωPBE-D3(BJ)": -54.3, "CCSD(T)": -59.8, "ωB97M-V in C-PCM": -72.4}, "energy_without_thermal_terms_by_ωB97M-V_kJ_per_mol": -130.6, "centre": "Si1", "centre's_charge": 1.1, "centre's_neighbours": [{"atoms": "Si1–Si2", "group": "SiH₄, which leaves", "length_ang": 4.094, "bond_order": 0, "charge": 0.56}, {"atoms": "Si1–F3", "group": "F", "length_ang": 1.857, "bond_order": 0.36, "charge": -0.63, "hydrogen_bonds_accepted": 2}, {"atoms": "Si1–F4", "group": "F", "length_ang": 1.745, "bond_order": 0.45, "charge": -0.69, "hydrogen_bonds_accepted": 0}, {"atoms": "Si1–H9", "group": "H", "length_ang": 1.484, "bond_order": 0.9, "charge": -0.22}, {"atoms": "Si1–H10", "group": "H", "length_ang": 1.485, "bond_order": 0.9, "charge": -0.21}, {"atoms": "Si1–H11", "group": "H", "length_ang": 1.486, "bond_order": 0.89, "charge": -0.22}]}], "barrier": {"at_25_C_kJ_per_mol": {"ωB97M-V": 105.0, "PBE0-D3(BJ)": 104.1, "r²SCAN-D4": 98.2, "LC-ωPBE-D3(BJ)": 119.8, "CCSD(T)": 122.0, "ωB97M-V in C-PCM": 99.9}, "range_over_the_methods_kJ_per_mol": 23.8, "that_range_as_percent_of_ωB97M-V's_barrier": 23, "by_ωB97M-V_it_runs": "from the separate reactants to saddle 2", "its_parts_by_ωB97M-V_kJ_per_mol": {"energy_in_a_vacuum": 23.1, "the_continuum": 27.8, "zero_point_energy": -1.0, "thermal_enthalpy": -4.7, "minus_T_times_entropy": 59.8}, "the_same_rise_by_the_structures'_B3LYP-D4_kJ_per_mol": 114.0}, "rates": [{"celsius": 25, "barrier_by_ωB97M-V_kJ_per_mol": 105.0, "log10_of_the_rate_per_second_with_1_mol_per_L_of_etchant": {"ωB97M-V": -5.6, "PBE0-D3(BJ)": -5.4, "r²SCAN-D4": -4.4, "LC-ωPBE-D3(BJ)": -8.2, "CCSD(T)": -8.6, "ωB97M-V in C-PCM": -4.7}, "log10_of_the_dilute_rate_constant_from_the_separate_reactants_by_ωB97M-V_L_per_mol_s": -5.6}, {"celsius": 80, "barrier_by_ωB97M-V_kJ_per_mol": 116.0, "log10_of_the_rate_per_second_with_1_mol_per_L_of_etchant": {"ωB97M-V": -4.3, "PBE0-D3(BJ)": -4.2, "r²SCAN-D4": -3.2, "LC-ωPBE-D3(BJ)": -6.5, "CCSD(T)": -6.8, "ωB97M-V in C-PCM": -3.5}}], "another_path": {"mechanism": "associative: the centre takes a new group, and the bond breaks afterwards", "points": ["the reactants' complex", "saddle 1", "intermediate 1", {"point": "saddle 3", "what": "Between the two ends of its descents, Si1–Si2 breaks, H19 moves from O6 to Si2 and H21 moves from F4 to O6.", "unstable_mode_per_cm": "1022i", "that_mode_mostly_changes": ["O6–H19", "Si2–H19"], "free_energy_at_25_C_kJ_per_mol": {"ωB97M-V": 105.2, "PBE0-D3(BJ)": 104.2, "r²SCAN-D4": 95.4, "LC-ωPBE-D3(BJ)": 117.6, "CCSD(T)": 122.4, "ωB97M-V in C-PCM": 99.6}, "energy_without_thermal_terms_by_ωB97M-V_kJ_per_mol": 55.3, "centre": "Si1", "centre's_charge": 1.05, "centre's_neighbours": [{"atoms": "Si1–Si2", "group": "SiH₃, which leaves", "length_ang": 3.461, "bond_order": 0.08, "charge": -0.07}, {"atoms": "Si1–F3", "group": "F", "length_ang": 1.643, "bond_order": 0.59, "charge": -0.6, "hydrogen_bonds_accepted": 0, "angle_from_the_leaving_atom": 169}, {"atoms": "Si1–H9", "group": "H", "length_ang": 1.474, "bond_order": 0.92, "charge": -0.17, "angle_from_the_leaving_atom": 78}, {"atoms": "Si1–H10", "group": "H", "length_ang": 1.471, "bond_order": 0.92, "charge": -0.17, "angle_from_the_leaving_atom": 82}, {"atoms": "Si1–H11", "group": "H", "length_ang": 1.477, "bond_order": 0.91, "charge": -0.16, "angle_from_the_leaving_atom": 64}], "other_changing_bonds": [{"atoms": "Si2–H19", "length_ang": 1.93, "bond_order": 0.45}, {"atoms": "F4–H21", "length_ang": 1.351, "bond_order": 0.25}, {"atoms": "O6–H19", "length_ang": 1.174, "bond_order": 0.46}, {"atoms": "O6–H21", "length_ang": 1.065, "bond_order": 0.59}]}, "the products' complex"], "barrier_at_25_C_kJ_per_mol": {"ωB97M-V": 105.2, "PBE0-D3(BJ)": 104.2, "r²SCAN-D4": 95.4, "LC-ωPBE-D3(BJ)": 117.6, "CCSD(T)": 122.4, "ωB97M-V in C-PCM": 99.6}}, "net_reaction": {"about": "That bond's reaction with the neutral reagent, between separate molecules in the continuum with no explicit water, each at 1 mol/L but for water, which is pure. Against eight measured equilibria, ωB97M-V's net reactions are 28 kJ/mol (109%) too favourable for the four in which HF replaces a borate's OH, and 6 (47%) off on average for the rest. Against the NBS tables (Wagman et al., J. Phys. Chem. Ref. Data 11, Suppl. 2, 1982), ωB97M-V in SMD hydrates a lone HF 14 kJ/mol (43%) too weakly, and a water 4 kJ/mol (16%) too strongly, which by itself makes the side with HF too high.", "smiles": "F + [SiH3][SiH3] >> F[SiH3] + [SiH4]", "free_energy_at_25_C_kJ_per_mol": {"ωB97M-V": -116.2, "PBE0-D3(BJ)": -93.1, "r²SCAN-D4": -108.8, "LC-ωPBE-D3(BJ)": -101.3, "CCSD(T)": -111.1, "ωB97M-V in C-PCM": -117.5}, "energy_without_thermal_terms_by_ωB97M-V_kJ_per_mol": -111.5}, "other_saddles_or_held_points": {"about": "These are the structures' own B3LYP-D4 energies, with no thermal terms, above the reactants' complex. None is on the paths above.", "list": [{"between": ["the products' complex", "an intermediate with the bond broken and a new group on the centre"], "is_a_saddle": true, "energy_kJ_per_mol": 71.9, "changing_bonds_ang": ["Si–H 2.10", "O–H 1.21", "O–H 1.21", "O–H 1.08"]}, {"between": ["the products' complex", "an intermediate with the bond broken and a new group on the centre"], "is_a_saddle": true, "energy_kJ_per_mol": 85.0, "changing_bonds_ang": ["Si–O 2.24", "Si–H 1.97", "F–H 1.07", "O–H 1.30", "O–H 1.14"]}, {"between": ["intermediate 2", "an intermediate with the bond broken and a new group on the centre"], "is_a_saddle": true, "energy_kJ_per_mol": 85.1, "changing_bonds_ang": ["Si–F 2.42", "F–H 1.10", "O–H 1.25"]}, {"between": ["intermediate 1", "an intermediate with the bond broken and a new group on the centre"], "is_a_saddle": true, "energy_kJ_per_mol": 96.8, "changing_bonds_ang": ["Si–Si 4.05", "Si–O 3.41"]}]}, "starts_in_the_search": 8640, "series": ["Si–SiH₃, with H or SiH₃ on the centre, in which what changes is the number of SiH₃ groups on the centre", "Si–SiH₃, with H or OH on the centre, in which what changes is the number of OH groups on the centre", "Si–SiH₃, with H or F on the centre, in which what changes is the number of F groups on the centre", "MH₃–M′H₃, in which what changes is the elements M and M′", "Si–SiH₃, with H or NH₂ on the centre, in which what changes is the number of NH₂ groups on the centre", "SiH₃–SiH₃ with each etchant"], "structures_ang": {"the separate cluster": ["Si 0.959 0.636 -0.232", "Si -0.959 -0.636 0.233", "H 0.786 1.385 -1.506", "H 1.211 1.614 0.860", "H 2.148 -0.247 -0.360", "H -1.225 -1.594 -0.873", "H -0.777 -1.407 1.492", "H -2.143 0.249 0.387"], "the reactants' complex": ["Si 1.850 1.744 -0.936", "Si -0.126 2.526 -1.934", "F 1.137 -0.891 2.488", "F 0.559 -2.819 1.388", "O -0.734 0.938 1.803", "O -2.192 -2.634 1.426", "O -1.857 -0.423 -0.354", "O 0.211 -2.125 -1.182", "H 1.709 0.337 -0.487", "H 2.969 1.816 -1.912", "H 2.199 2.585 0.240", "H -0.614 1.564 -2.957", "H -1.192 2.738 -0.923", "H 0.144 3.826 -2.607", "H 0.875 -1.809 1.972", "H -0.001 0.341 2.079", "H -0.334 1.817 1.723", "H -1.227 -2.798 1.483", "H -2.243 -1.865 0.817", "H -1.107 -0.932 -0.736", "H -1.446 0.135 0.344", "H 1.007 -1.656 -1.475", "H 0.414 -2.416 -0.261"], "saddle 1": ["Si -0.370 -1.123 1.646", "Si -0.848 1.157 1.834", "F -2.514 -0.982 0.994", "F 1.478 -1.621 -2.221", "O 0.014 0.255 -2.298", "O -2.439 -0.362 -1.462", "O 2.838 -0.602 -0.034", "O 1.668 1.789 -0.777", "H 1.098 -1.195 2.075", "H -0.967 -2.013 2.672", "H -0.249 -1.714 0.293", "H -1.363 1.741 0.568", "H 0.345 1.973 2.217", "H -1.871 1.393 2.890", "H 0.798 -0.809 -2.265", "H -0.896 0.052 -1.930", "H 0.449 0.910 -1.695", "H -3.037 0.390 -1.582", "H -2.492 -0.595 -0.479", "H 2.349 -0.904 0.753", "H 2.425 -1.085 -0.781", "H 2.145 1.005 -0.407", "H 1.440 2.338 -0.012"], "intermediate 1": ["Si -0.109 -0.239 2.016", "Si -2.505 0.240 1.978", "F 1.777 -0.592 1.991", "F 2.131 -1.867 -1.767", "O 1.308 2.015 -1.153", "O 2.746 -0.090 -0.342", "O -1.141 0.928 -1.633", "O -0.521 -1.680 -2.193", "H -0.098 -0.760 3.412", "H 0.255 1.185 1.768", "H -0.201 -1.196 0.879", "H -2.968 0.810 0.659", "H -3.428 -0.931 2.178", "H -2.998 1.255 2.972", "H -0.955 -0.026 -1.823", "H 1.225 2.656 -0.431", "H 0.391 1.659 -1.288", "H 2.411 -0.293 0.580", "H 2.236 0.719 -0.637", "H -1.745 0.923 -0.872", "H 2.419 -1.043 -1.101", "H 0.452 -1.781 -2.071", "H -0.683 -1.894 -3.124"], "held point 1": ["Si -0.233 -0.487 1.875", "Si -3.450 0.561 0.111", "F 1.027 -0.980 2.803", "F 0.800 2.273 -1.386", "O 2.820 -1.299 -0.209", "O 2.944 1.427 0.010", "O 0.587 -1.797 -1.687", "O -0.738 0.536 -1.824", "H 0.259 0.661 1.097", "H -0.603 -1.644 1.040", "H -1.309 -0.110 2.815", "H -4.598 0.660 -0.891", "H -4.040 -0.562 0.960", "H -3.877 1.720 1.006", "H 0.045 -2.434 -1.197", "H 2.815 -1.679 0.683", "H 2.876 -0.318 -0.075", "H 2.152 1.764 -0.472", "H 2.817 1.712 0.927", "H 1.386 -1.651 -1.117", "H 0.085 1.471 -1.570", "H -0.270 -0.345 -1.751", "H -1.494 0.521 -1.147"], "intermediate 2": ["Si -0.734 -0.198 1.948", "Si -3.149 0.207 -0.567", "F 0.661 -0.605 2.749", "F 0.870 1.934 -2.015", "O 2.711 -0.867 0.698", "O 2.667 1.773 -0.038", "O 1.004 -2.033 -1.082", "O -0.357 -0.058 -2.282", "H -0.324 0.924 1.087", "H -1.096 -1.432 1.230", "H -1.661 0.172 3.034", "H -4.175 1.339 -0.572", "H -4.129 -0.933 -0.302", "H -2.735 0.392 0.906", "H 1.626 -1.633 -0.419", "H 2.248 -0.894 1.552", "H 2.709 0.093 0.450", "H 1.993 1.861 -0.754", "H 2.321 2.304 0.696", "H 0.388 -2.567 -0.557", "H 0.286 0.998 -2.131", "H -1.258 0.023 -1.809", "H 0.132 -0.801 -1.821"], "saddle 2": ["Si -0.695 -0.283 1.992", "Si -3.040 0.327 -0.613", "F 0.661 -0.765 2.802", "F 0.906 2.040 -1.790", "O 2.678 -0.965 0.633", "O 2.706 1.683 0.012", "O 0.911 -1.997 -1.166", "O -0.404 0.073 -2.233", "H -0.261 0.871 1.188", "H -1.092 -1.458 1.195", "H -1.661 0.063 3.054", "H -4.046 -0.807 -0.578", "H -2.785 0.442 0.888", "H -3.987 1.503 -0.763", "H 1.551 -1.648 -0.491", "H 2.276 -1.028 1.514", "H 2.694 0.009 0.433", "H 1.993 1.846 -0.674", "H 2.445 2.213 0.780", "H 0.280 -2.532 -0.660", "H 0.179 0.951 -2.031", "H -1.391 0.170 -1.667", "H 0.081 -0.707 -1.827"], "the products' complex": ["Si 1.640 1.652 -1.773", "Si -1.578 -0.862 -1.488", "F 1.570 1.306 0.050", "F 1.699 1.976 -3.487", "O -0.651 1.785 1.462", "O -1.704 -0.569 2.372", "O 2.411 -1.035 1.201", "O 0.120 -2.529 1.833", "H 2.279 0.322 -1.939", "H 2.475 2.838 -1.454", "H 0.159 1.766 -1.745", "H -2.424 -2.059 -1.247", "H -2.223 0.322 -0.873", "H -1.445 -0.650 -2.951", "H 2.094 -0.214 0.771", "H -0.167 -2.998 1.035", "H -0.241 -1.080 -0.895", "H -1.351 0.286 2.014", "H -2.566 -0.686 1.946", "H -1.272 2.205 0.847", "H 0.159 1.619 0.924", "H -0.582 -1.849 1.994", "H 1.597 -1.548 1.404"], "saddle 3": ["Si -1.549 0.501 1.016", "Si -2.001 0.971 -2.383", "F -1.623 0.415 2.655", "F 2.334 1.167 -0.887", "O 1.470 -1.500 2.236", "O 0.722 -0.375 -1.814", "O 0.623 -2.482 -0.155", "O 2.640 0.879 1.646", "H -1.736 -0.880 0.537", "H -0.224 1.061 0.709", "H -2.655 1.395 0.617", "H -2.059 0.950 -3.896", "H -3.353 0.380 -2.051", "H -2.260 2.437 -2.121", "H -0.302 -2.753 -0.056", "H 0.776 -1.348 2.894", "H 1.867 -0.606 2.059", "H 0.655 -1.157 -1.192", "H -0.332 0.136 -1.889", "H 0.888 -2.144 0.741", "H 1.423 0.311 -1.397", "H 2.514 1.022 0.660", "H 2.183 1.620 2.070"]}, "run_times": ["search by a learned potential (OrbMol-v2) plus a model of solvation, 2 runs (15 to 23 atoms): 422 to 1,082 s each on 16 vCPUs (AMD EPYC, Intel Xeon).", "convergence of saddles, with the descents to their ends, by B3LYP-D4 in C-PCM water, in PySCF, 8 runs (23 atoms): 249 to 558 s each on 8 vCPUs (AMD EPYC, Intel Xeon).", "relaxation of the lowest candidates by B3LYP-D4 in C-PCM water, in PySCF, 5 runs (23 atoms): 34 to 412 s each on 8 vCPUs (AMD EPYC, Intel Xeon).", "vibrations by B3LYP-D4 in C-PCM water, in PySCF, 8 runs (23 atoms): 349 to 559 s each on 16 vCPUs (AMD EPYC, Intel Xeon).", "def2-TZVPD single points in PySCF, in four functionals in SMD water, and in ωB97M-V also in C-PCM and a vacuum, 15 runs (2 to 23 atoms): 11 to 611 s each on 4 vCPUs (AMD EPYC, Intel Xeon).", "search by a learned potential (OrbMol-v2) plus a model of solvation, 4 runs (2 to 8 atoms): 11 to 21 s each on 4 vCPUs (AMD EPYC).", "relaxation of the lowest candidates by B3LYP-D4 in C-PCM water, in PySCF, 5 runs (2 to 15 atoms): 12 to 178 s each on 4 vCPUs (AMD EPYC, Intel Xeon).", "vibrations by B3LYP-D4 in C-PCM water, in PySCF, 5 runs (2 to 15 atoms): 7 to 337 s each on 4 vCPUs (AMD EPYC)."]}